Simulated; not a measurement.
{"property": "formation energy and charge levels of a defect in a 2D semiconductor or insulator", "host": "monolayer HfSe₂ (1T)", "formula": "HfSe2", "defect": "Hf on a site of Se", "symbol": "Hf_Se", "series": ["Atoms on a site of Se, in monolayer HfSe₂, with what is put in changing", "Monolayers with Hf on the site of an anion, with the host changing"], "method": "Plane-wave PAW DFT in our DFT code, on a free-standing monolayer that repeats only in its plane, with no symmetry and no vibrations. r²SCAN+rVV10 made 92 rough relaxations in a cell of 36 sites at one k-point, from different sites, remade bonds, random moves and net spins, and from the lowest neutral shapes among 120 relaxations in the learned potential PET-MAD and in another. r²SCAN+rVV10 relaxed the lowest few at each charge in the main cell of 108 sites at Γ, and HSE06, which has no dispersion here, relaxed the lowest few of those, and each charge's shape at the next. r²SCAN+rVV10 also tried HSE06's lowest. rev-vdW-DF2 relaxed only r²SCAN+rVV10's lowest, or failing that HSE06's. Each of these three functionals has its own lattice, which is held. Forces were brought under 0.025 eV/Å. The charges from −2 to +2 were tried. The screened hybrid is a single point on HSE06's structure. It is r²SCAN with a share of exact exchange that follows the sheet's calculated screening, from 8% at short range to 100% at long range. Spin–orbit coupling is only in the values that name it, which are single points with any moment along the normal. Each listed charge's lowest state in the main cell was tested by our DFT code's search for lower electronic states. A charged cell is corrected to a lone defect by our own form of the dielectric-slab correction (after Komsa and others, Phys. Rev. X 4, 031044), with r²SCAN+rVV10's static polarisabilities and the far atoms' potentials. The large cell has 192 sites.", "lab_check_and_known_error": "This kind missed its lab check for levels, sites and ionisation energies, and passed it for the type of doping. The levels were measured by tunnelling in Mo and W dichalcogenides on substrates, while these sheets are free, and are themselves uncertain by 0.1 to 0.35 eV. With spin–orbit shifts added, HSE06's one-electron levels missed 21 measured depths by 0.30 eV on average (14% of the gap, against a mark of 10%), mostly by being shallower, and ordered 87% of clearly different pairs rightly. Its charge transition levels missed 12 by 0.29 eV (15%), the screened hybrid's by 0.27 (14%), and both ordered only 55% rightly. HSE06 had the measured type of doping in 24 of 26 cases, and the site, shape or spin in 10 of 14, some of them measured on thicker crystals, and two hosts' ionisation energies missed by 3% on average. Before doubtful measurements were set aside those were 25 of 29, 10 of 15 and, for three hosts, 6%. No formation energy was checked against a measurement. In r²SCAN+rVV10, and mostly in Mo and W dichalcogenides, a cell about twice as large moved formation energies and levels by 0.02 eV on average (under 1% of the mean energy or gap), though a shallow carrier's can move by 0.2. In that functional VASP repeated 49 formation energies to 0.02 eV on average (0.7% of their mean size), and 99 levels to under 0.01 eV (0.3% of the gap). In 59 cases from across this kind, a search with three times the starts found an HSE06 state that was over 0.1 eV lower (4% of a typical gap) at 10 of 195 charges, by up to 0.85 eV, though at none in a Mo or W dichalcogenide.", "definitions": "A defect counts as named while its guests stay near their sites and no other atom leaves its own by most of a bond. Other defects of the same atoms, such as swaps, weren't searched in full. Charge transition levels are thermodynamic, between the lowest shapes and spins found at each charge, and include the weakly screened energy of charging a sheet in vacuum. Of the band gaps, only the screened hybrid's and G₀W₀'s have that energy too, so a level just beyond another method's edge (a negative depth) can be inside a free sheet's gap. The screened hybrid's depths can be a few tenths of an eV too large, as its gap is mostly wider than G₀W₀'s and lacks spin–orbit coupling. A substrate or a dielectric would narrow the gap, and make donors and acceptors shallower. A carrier spreads over the cell if its mean weight on the outer half of the atoms is over 60% of that on all. A charge that is only such a carrier isn't counted, and a method that doesn't hold a charge has no value for its levels. A defect that is positive at mid-gap acts as a donor, and one that is negative as an acceptor, while a neutral one may still be a deep trap. There two charges are given where a level lies within 0.1 eV, and a neutral defect's spread carrier counts as given up. The screening length is 2π times the in-plane polarisability. One-electron levels are Kohn–Sham eigenvalues above that method's valence band, aligned by the far atoms with no charge correction. They're among the ten bands on either side of the last filled one, less those that spread over the cell. Without spin or spin–orbit coupling each holds two electrons. HSE06's solid reservoirs have r²SCAN+rVV10's cells, which are scaled to its own minimum unless they hold layers, chains or molecules. In a limit that is rich in one of the host's elements, the monolayer sets the other's, and no further compound is considered. A method in which the monolayer is unstable against its elements has no such limits. Heights count from the bent sheet, and nearest atoms are in Å from the defect's middle, with z along the normal. Moments are Hirshfeld's. A small v is a vacancy.", "notes": ["In HSE06 and r²SCAN+rVV10 neutral Hf_Se is metastable, since the same atoms are lower as another defect, which is described at the end. No barrier between them was calculated, and no other neutral value is of that form.", "Hf_Se(0) has another spin within 0.05 eV in HSE06, so its spin is undecided.", "Hf_Se(0) has opposed moments in HSE06, which favours them, so it may be a broken-symmetry stand-in for the true spin state. Its largest moment is 0.2 μB there, and 0.1 in r²SCAN+rVV10.", "The charge +3 wasn't tried, and may be stable too."], "host_values": {"lattice_constants_Å": {"HSE06": [3.771], "r²SCAN+rVV10": [3.755], "rev-vdW-DF2": [3.75]}, "bonds_in_HSE06_Å": {"Hf–Se": [2.68]}, "band_gap_eV": {"HSE06": 1.36, "screened hybrid": 2.06, "r²SCAN+rVV10": 0.95, "rev-vdW-DF2": 0.57, "r²SCAN+rVV10 with spin–orbit coupling": 0.78, "G₀W₀ from r²SCAN, on HSE06's structure": 2.03}, "valence_band_from_the_vacuum_eV": {"HSE06": -6.14, "screened hybrid": -6.49, "r²SCAN+rVV10": -5.9, "rev-vdW-DF2": -5.69, "r²SCAN+rVV10 with spin–orbit coupling": -5.71}, "static_screening_length_in_r²SCAN+rVV10_Å": 133.8, "formation_energy_eV_per_formula_unit": {"HSE06": -4.65, "r²SCAN+rVV10": -4.4, "rev-vdW-DF2": -3.82}}, "formation_energy_when_neutral_eV": {"caution": "Some of these results are doubtful; see the notes after them.", "from hcp Hf and solid Se (P3_121)": {"HSE06": 5.39, "r²SCAN+rVV10": 5.36, "rev-vdW-DF2": 4.56, "r²SCAN+rVV10 in the large cell": 5.45}, "Hf-rich": {"HSE06": 3.06, "r²SCAN+rVV10": 3.16, "rev-vdW-DF2": 2.65}, "Se-rich": {"HSE06": 10.04, "r²SCAN+rVV10": 9.76, "rev-vdW-DF2": 8.39}, "notes_on_the_results": {"caution": ["The defect overlaps its images, so this value depends on the cell's size. In r²SCAN+rVV10 it moves by +0.18 eV from Γ to the zone's boundary. At the charge 0 the same atoms were 0.4 eV lower as another defect, in HSE06, which isn't counted."]}}, "charge_with_the_Fermi_level_at_mid_gap": {"HSE06": "+2 or +1", "screened hybrid": "+2 or +1", "r²SCAN+rVV10": "+1", "rev-vdW-DF2": "+1 or 0"}, "charges_stable_within_the_gap": {"HSE06": [2, 1, 0], "screened hybrid": [2, 1, 0, -1]}, "charge_transition_levels": [{"transition": "(+2/+1)", "caution": "Some of these results are doubtful; see the notes after them.", "from_the_vacuum_eV": {"HSE06": -5.48, "screened hybrid": -5.55, "r²SCAN+rVV10": -5.55, "rev-vdW-DF2": -5.62, "r²SCAN+rVV10 with spin–orbit coupling": -5.54, "r²SCAN+rVV10 in the large cell": -5.57}, "above_the_valence_band_eV": {"HSE06": 0.66, "screened hybrid": 0.94, "r²SCAN+rVV10": 0.34, "rev-vdW-DF2": 0.07, "r²SCAN+rVV10 with spin–orbit coupling": 0.17, "r²SCAN+rVV10 in the large cell": 0.33}, "below_the_conduction_band_eV": {"HSE06": 0.71, "screened hybrid": 1.11, "r²SCAN+rVV10": 0.61, "rev-vdW-DF2": 0.5, "r²SCAN+rVV10 with spin–orbit coupling": 0.61, "r²SCAN+rVV10 in the large cell": 0.62}, "notes_on_the_results": {"caution": ["In rev-vdW-DF2 a carrier spreads over the cell, unlike in HSE06."]}}, {"transition": "(+1/0)", "caution": "Some of these results are doubtful; see the notes after them.", "from_the_vacuum_eV": {"HSE06": -5.1, "screened hybrid": -5.15, "r²SCAN+rVV10": -5.24, "rev-vdW-DF2": -5.44, "r²SCAN+rVV10 with spin–orbit coupling": -5.21, "r²SCAN+rVV10 in the large cell": -5.27}, "above_the_valence_band_eV": {"HSE06": 1.03, "screened hybrid": 1.34, "r²SCAN+rVV10": 0.65, "rev-vdW-DF2": 0.25, "r²SCAN+rVV10 with spin–orbit coupling": 0.51, "r²SCAN+rVV10 in the large cell": 0.63}, "below_the_conduction_band_eV": {"HSE06": 0.33, "screened hybrid": 0.72, "r²SCAN+rVV10": 0.3, "rev-vdW-DF2": 0.31, "r²SCAN+rVV10 with spin–orbit coupling": 0.27, "r²SCAN+rVV10 in the large cell": 0.32}, "notes_on_the_results": {"caution": ["In rev-vdW-DF2 a carrier spreads over the cell, unlike in HSE06. At the charge 0 the same atoms were 0.4 eV lower as another defect, in HSE06, which isn't counted."]}}, {"transition": "(0/-1)", "caution": "Some of these results are doubtful; see the notes after them.", "from_the_vacuum_eV": {"HSE06": -4.76, "screened hybrid": -4.76, "r²SCAN+rVV10": -4.84, "r²SCAN+rVV10 with spin–orbit coupling": -4.83, "r²SCAN+rVV10 in the large cell": -4.83}, "above_the_valence_band_eV": {"HSE06": 1.38, "screened hybrid": 1.74, "r²SCAN+rVV10": 1.06, "r²SCAN+rVV10 with spin–orbit coupling": 0.89, "r²SCAN+rVV10 in the large cell": 1.07}, "below_the_conduction_band_eV": {"HSE06": -0.02, "screened hybrid": 0.32, "r²SCAN+rVV10": -0.1, "r²SCAN+rVV10 with spin–orbit coupling": -0.1, "r²SCAN+rVV10 in the large cell": -0.11}, "notes_on_the_results": {"caution": ["At the charge 0 the same atoms were 0.4 eV lower as another defect, in HSE06, which isn't counted."]}}, {"transition": "(-1/-2)", "from_the_vacuum_eV": {"HSE06": -4.39, "screened hybrid": -4.4, "r²SCAN+rVV10": -4.5, "r²SCAN+rVV10 with spin–orbit coupling": -4.48, "r²SCAN+rVV10 in the large cell": -4.51}, "above_the_valence_band_eV": {"HSE06": 1.75, "screened hybrid": 2.1, "r²SCAN+rVV10": 1.4, "r²SCAN+rVV10 with spin–orbit coupling": 1.23, "r²SCAN+rVV10 in the large cell": 1.38}, "below_the_conduction_band_eV": {"HSE06": -0.38, "screened hybrid": -0.04, "r²SCAN+rVV10": -0.45, "r²SCAN+rVV10 with spin–orbit coupling": -0.45, "r²SCAN+rVV10 in the large cell": -0.43}}], "agreement_of_the_methods": "HSE06, r²SCAN+rVV10 and rev-vdW-DF2 agree on the sign of the formation energy from the elements, and span 0.83 eV, or 15% of the largest. HSE06, screened hybrid, r²SCAN+rVV10 and rev-vdW-DF2 agree on its charge at mid-gap, though a level lies close to there. From the vacuum, the 4 functionals' (+2/+1) levels span 0.14 eV, or 10% of HSE06's gap. From the vacuum, the 4 functionals' (+1/0) levels span 0.34 eV, or 25% of HSE06's gap. From the vacuum, the 3 functionals' (0/-1) levels span 0.08 eV, or 6% of HSE06's gap. From the vacuum, the 3 functionals' (-1/-2) levels span 0.11 eV, or 8% of HSE06's gap.", "states": [{"charge": 2, "method": "HSE06", "net_spin_μB": 0, "structure": "One Hf lies 1.35 Å sideways from a site of Se, with 3 Se at 2.59 (×2) and 2.83 Å and 4 Hf at 2.99 (×2), 3.48 and 3.84 Å. The sheet bends by 0.3 Å across the cell.", "Bader_charges_e": ["Hf +0.99"], "one_electron_levels_in_the_gap_eV": {"HSE06": ["0.35: filled, 63% on Hf, 37% on Se", "0.44: filled, 77% on Hf, 23% on Se"], "r²SCAN+rVV10 with spin–orbit coupling": ["0.12 (×2): filled", "0.22 (×2): filled"]}, "charge_correction_eV": 1.89, "nearest_atoms": ["Hf -0.58 -0.34 1.29", "Se -3.05 0.45 1.33", "Se -1.13 -2.87 1.33", "Se -1.22 -0.70 -1.44", "Hf 2.45 1.42 -0.28", "Hf 0.88 -2.09 -0.64", "Hf -1.37 1.81 -0.64", "Hf -3.31 -1.91 -0.19", "Se 4.20 0.28 1.37", "Se 2.34 3.49 1.37", "Se -1.28 3.56 1.26", "Se 2.44 -2.89 1.26"], "next_states_found": [{"higher_by_eV": {"HSE06": 0.14}, "net_spin_μB": 2, "structure": "One Hf lies 0.46 Å outwards and 1.22 Å sideways from a site of Se, with 2 Se at 2.62 Å and 4 Hf at 3.04 (×2), 3.82 and 4.04 Å. The sheet bends by 0.4 Å across the cell."}, {"higher_by_eV": {"HSE06": 0.2}, "net_spin_μB": 0, "structure": "One Hf lies 0.46 Å outwards and 1.32 Å sideways from a site of Se, with 2 Se at 2.59 Å and 3 Hf at 3.02, 3.06 and 3.75 Å. From it, that site's other neighbours are 1 Hf at 4.23 Å. The sheet bends by 0.4 Å across the cell."}]}, {"charge": 1, "method": "HSE06", "net_spin_μB": 1, "structure": "One Hf lies 0.07 Å inwards and 1.33 Å sideways from a site of Se, with 3 Se at 2.62 (×2) and 2.81 Å and 4 Hf at 2.97 (×2), 3.37 and 3.76 Å. The sheet bends by 0.2 Å across the cell.", "largest_moments_μB": ["Hf 0.31", "Hf 0.15", "Hf 0.07", "Hf 0.05", "Hf 0.05"], "Bader_charges_e": ["Hf +0.92"], "one_electron_levels_in_the_gap_eV": {"HSE06": ["0.25: up, filled, 65% on Hf, 35% on Se", "0.49: up, filled, 78% on Hf, 22% on Se", "0.81: up, filled, 62% on Hf, 38% on Se", "0.46: down, filled, 64% on Hf, 36% on Se", "0.58: down, filled, 79% on Hf, 21% on Se"], "r²SCAN+rVV10 with spin–orbit coupling": ["0.02: filled", "0.21: filled", "0.27: filled", "0.31: filled", "0.50: filled"]}, "charge_correction_eV": 0.52, "nearest_atoms": ["Hf 0.00 0.66 1.27", "Se -1.96 2.41 1.32", "Se 1.96 2.40 1.32", "Hf 0.00 -2.79 -0.22", "Se 0.00 1.41 -1.44", "Hf -2.25 0.30 -0.63", "Hf 2.25 0.31 -0.63", "Hf 0.00 3.76 -0.06", "Se -1.86 -3.77 1.39", "Se 1.86 -3.77 1.39", "Se 3.73 -0.66 1.28", "Se -3.73 -0.66 1.28", "Se -1.93 -1.91 -1.89", "Se 1.94 -1.91 -1.89"], "next_states_found": [{"higher_by_eV": {"HSE06": 0.12}, "net_spin_μB": 1, "structure": "One Hf lies 0.51 Å outwards and 1.39 Å sideways from a site of Se, with 2 Se at 2.58 Å and 3 Hf at 2.95 (×2) and 3.59 Å. From it, that site's other neighbours are 1 Hf at 4.23 Å. The sheet bends by 0.3 Å across the cell."}, {"higher_by_eV": {"HSE06": 0.15}, "net_spin_μB": 3, "structure": "One Hf lies 0.43 Å outwards and 1.21 Å sideways from a site of Se, with 2 Se at 2.66 Å and 4 Hf at 2.97 (×2), 3.73 and 4.00 Å. The sheet bends by 0.3 Å across the cell."}]}, {"charge": 0, "method": "HSE06", "net_spin_μB": 0, "structure": "One Hf lies 0.47 Å outwards and 1.33 Å sideways from a site of Se, with 2 Se at 2.61 Å and 4 Hf at 2.90 (×2), 3.58 and 4.13 Å. The sheet bends by 0.3 Å across the cell.", "largest_moments_μB": ["Hf -0.17", "Hf 0.17"], "Bader_charges_e": ["Hf +0.67"], "one_electron_levels_in_the_gap_eV": {"HSE06": ["0.59: up, filled, 72% on Hf, 28% on Se", "0.66: up, filled, 68% on Hf, 32% on Se", "0.59: down, filled, 72% on Hf, 28% on Se", "0.66: down, filled, 68% on Hf, 32% on Se"], "r²SCAN+rVV10 with spin–orbit coupling": ["0.30 (×2): filled", "0.39 (×2): filled"]}, "nearest_atoms": ["Hf -0.58 -0.33 1.73", "Se -1.24 -2.83 1.36", "Se -3.07 0.34 1.36", "Hf 0.45 -1.75 -0.58", "Hf -1.29 1.27 -0.58", "Hf 2.51 1.45 -0.34", "Se -1.25 3.37 1.27", "Se 2.30 -2.76 1.28", "Hf -3.09 -1.79 -0.35", "Se 4.19 0.34 1.38", "Se 2.39 3.47 1.38", "Se 2.52 -0.71 -1.87", "Se 0.64 2.54 -1.87", "Se -1.43 -0.83 -2.23"], "next_states_found": [{"higher_by_eV": {"HSE06": 0.01}, "net_spin_μB": 2, "structure": "One Hf lies 0.47 Å outwards and 1.30 Å sideways from a site of Se, with 2 Se at 2.64 Å and 4 Hf at 2.88 (×2), 3.59 and 4.06 Å. The sheet bends by 0.3 Å across the cell."}, {"higher_by_eV": {"HSE06": 0.02}, "net_spin_μB": 0, "structure": "One Hf lies 0.09 Å inwards and 1.35 Å sideways from a site of Se, with 3 Se at 2.62 (×2) and 2.78 Å and 4 Hf at 2.95 (×2), 3.30 and 3.70 Å. The sheet bends by 0.2 Å across the cell."}]}, {"charge": -1, "method": "HSE06", "net_spin_μB": 1, "structure": "One Hf lies 0.50 Å outwards and 1.38 Å sideways from a site of Se, with 2 Se at 2.60 Å and 4 Hf at 2.89, 2.91, 3.52 and 4.15 Å. The sheet bends by 0.3 Å across the cell.", "largest_moments_μB": ["Hf 0.18", "Hf 0.12", "Hf 0.09", "Hf 0.07", "Hf 0.06", "Hf 0.06", "Hf 0.05"], "Bader_charges_e": ["Hf +0.64"], "one_electron_levels_in_the_gap_eV": {"HSE06": ["0.59: up, filled, 67% on Hf, 33% on Se", "0.65: up, filled, 77% on Hf, 23% on Se", "1.00: up, filled, 64% on Hf, 36% on Se", "0.69: down, filled, 67% on Hf, 33% on Se", "0.82: down, filled, 77% on Hf, 23% on Se"], "r²SCAN+rVV10 with spin–orbit coupling": ["0.30: filled", "0.36 (×2): filled", "0.46: filled", "0.66: filled"]}, "charge_correction_eV": 0.34, "nearest_atoms": ["Hf 0.60 -0.34 1.80", "Se 3.06 0.37 1.40", "Se 1.19 -2.84 1.40", "Hf -2.50 1.44 -0.30", "Hf 1.27 1.27 -0.51", "Hf -0.46 -1.74 -0.52", "Hf 3.07 -1.78 -0.26", "Se 1.23 3.39 1.32", "Se -2.33 -2.77 1.31", "Se -2.41 3.47 1.41", "Se -4.22 0.34 1.40", "Se -0.65 2.56 -1.84", "Se -2.55 -0.72 -1.84", "Se 1.41 -0.82 -2.16"], "next_states_found": [{"higher_by_eV": {"HSE06": 0.11}, "net_spin_μB": 3, "structure": "One Hf lies 0.42 Å outwards and 1.19 Å sideways from a site of Se, with 2 Se at 2.68 Å and 4 Hf at 2.86 (×2), 3.65 and 3.83 Å. The sheet bends by 0.3 Å across the cell."}]}, {"charge": -2, "method": "HSE06", "net_spin_μB": 0, "structure": "One Hf lies 0.51 Å beyond the sheet's outer plane of atoms, with 2 Se at 2.59 Å and 4 Hf at 2.88 (×2), 3.49 and 4.12 Å. A site of Se is empty, and around it Hf–Hf is 3.45 and 3.73 (×2) Å, against 3.77 Å in the perfect sheet. The sheet bends by 0.3 Å across the cell.", "Bader_charges_e": ["Hf +0.59"], "one_electron_levels_in_the_gap_eV": {"HSE06": ["0.63: filled, 68% on Hf, 32% on Se", "0.80: filled, 78% on Hf, 22% on Se", "1.07: filled, 64% on Hf, 36% on Se"], "r²SCAN+rVV10 with spin–orbit coupling": ["0.33 (×2): filled", "0.44 (×2): filled", "0.68 (×2): filled"]}, "charge_correction_eV": 1.58, "nearest_atoms": ["Hf 0.60 -0.35 1.82", "Se 1.18 -2.85 1.40", "Se 3.06 0.40 1.40", "Hf -2.46 1.42 -0.29", "Hf -0.46 -1.72 -0.48", "Hf 1.26 1.26 -0.48", "Hf 3.06 -1.76 -0.22", "Se 1.22 3.40 1.33", "Se -2.33 -2.76 1.33", "Se -4.22 0.36 1.42", "Se -2.42 3.48 1.42", "Se 1.42 -0.82 -2.12", "Se -0.65 2.59 -1.83", "Se -2.57 -0.73 -1.83"]}], "lowest_neutral_shapes_of_the_search": [{"method": "r²SCAN+rVV10, roughly, in the small cell", "above_the_lowest_eV": 0.0, "net_spin_μB": 2, "structure": "One Hf lies 0.51 Å outwards and 1.30 Å sideways from a site of Se, with 2 Se at 2.67 Å and 4 Hf at 2.84 (×2), 3.59 and 4.08 Å."}, {"method": "r²SCAN+rVV10, roughly, in the small cell", "above_the_lowest_eV": 0.09, "net_spin_μB": 0, "structure": "One Hf lies 0.07 Å inwards and 1.35 Å sideways from a site of Se, with 3 Se at 2.62 (×2) and 2.80 Å and 4 Hf at 2.94 (×2), 3.28 and 3.66 Å."}], "the_same_neutral_atoms_as_another_defect": {"lower_by_eV": {"HSE06": 0.36, "r²SCAN+rVV10": 0.26}, "method": "HSE06", "net_spin_μB": 0, "structure": "One Hf lies 0.88 Å beyond the sheet's outer plane of atoms, in line with a site of Se on the sheet's far side along the normal, with 3 Se at 2.51 Å and 3 Hf at 3.05 and 3.12 (×2) Å. A site of Se is empty, and around it Hf–Hf is 4.36 and 4.43 (×2) Å, against 3.77 Å in the perfect sheet. Of the host's atoms, these have drawn together: Hf–Hf from 3.77 to 3.37 Å (×2). The sheet bends by 0.2 Å across the cell."}, "run_times": ["r²SCAN+rVV10 single point in our DFT code (36 atoms): 17 s on 4 vCPUs (AMD EPYC).", "r²SCAN+rVV10 rough relaxations of the search, up to eight in turn, in our DFT code, 22 runs (36 atoms): 62 to 2,998 s each on 4 vCPUs (AMD EPYC, Intel Xeon).", "relaxations with a learned potential, and not DFT (36 atoms): 9 s on one shared H100.", "relaxations with the learned potential PET-MAD, and not DFT (36 atoms): 59 s on 16 vCPUs (Intel Xeon).", "r²SCAN+rVV10 single point in our DFT code, 7 runs (108 atoms): 49 to 390 s each on 16 vCPUs (AMD EPYC, AMD EPYC 9755).", "r²SCAN+rVV10 relaxation in our DFT code, 24 runs (108 atoms): 102 to 1,052 s each on 16 vCPUs (AMD EPYC, Intel Xeon).", "HSE06 single point in our DFT code (108 atoms): 14 s on one H200.", "HSE06 relaxation in our DFT code, 18 runs (108 atoms): 13 to 60 s each on one H200.", "HSE06 relaxation in our DFT code (108 atoms): 17 s on one H100.", "HSE06 relaxation in our DFT code, 2 runs (108 atoms): 441 to 603 s each on 16 vCPUs (AMD EPYC, Intel Xeon).", "r²SCAN+rVV10 search for a lower electronic state in our DFT code, 8 runs (108 atoms): 424 to 2,117 s each on 16 vCPUs (AMD EPYC, Intel Xeon).", "HSE06 search for a lower electronic state in our DFT code, 5 runs (108 atoms): 55 to 171 s each on one H200.", "screened hybrid single point in our DFT code (108 atoms): 35 s on one H200.", "screened hybrid single point with a search for a lower electronic state in our DFT code, 3 runs (108 atoms): 80 to 210 s each on one H200.", "rev-vdW-DF2 single point in our DFT code (108 atoms): 38 s on 16 vCPUs (AMD EPYC).", "rev-vdW-DF2 relaxation with a search for a lower electronic state in our DFT code, 5 runs (108 atoms): 119 to 568 s each on 16 vCPUs (AMD EPYC, AMD EPYC 9755).", "r²SCAN+rVV10 spin–orbit single point in our DFT code (108 atoms): 21 s on one H100.", "r²SCAN+rVV10 spin–orbit single point with a search for a lower electronic state in our DFT code, 3 runs (108 atoms): 23 to 84 s each on one H200.", "r²SCAN+rVV10 single point in our DFT code (192 atoms): 18 s on one H200.", "r²SCAN+rVV10 relaxation in our DFT code, 3 runs (192 atoms): 22 to 49 s each on one H200.", "screened hybrid single point with a search for a lower electronic state in our DFT code, 2 runs (108 atoms): 97 to 193 s each on one H100.", "HSE06 search for a lower electronic state in our DFT code (108 atoms): 93 s on one H100.", "r²SCAN+rVV10 spin–orbit single point with a search for a lower electronic state in our DFT code, 2 runs (108 atoms): 38 to 167 s each on one H100.", "r²SCAN+rVV10 relaxation in our DFT code, 2 runs (192 atoms): 32 to 50 s each on one H100.", "HSE06 search for a lower electronic state in our DFT code, in which at least one calculation stopped for want of memory (108 atoms): 5,202 s on 16 vCPUs (Intel Xeon).", "HSE06 search for a lower electronic state in our DFT code (108 atoms): 3,458 s on 60 vCPUs (Intel Xeon)."]}